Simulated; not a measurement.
{"formula": "ZrTi2Pt4Sb4", "space_group": "I-42m", "property": "infrared spectrum", "method": {"name": "r²SCAN, from the harmonic vibrations at Γ and the Born charges", "program": "dft", "known_error": "In our tests of r²SCAN on 200 measured infrared and Raman lines of 41 crystals, half of the frequencies were within 1.6% and nine in ten within 7%, soft ones worst, but no intensity was compared with a measurement."}, "notes": ["By symmetry, the optical modes are 3A1 + 2B1, seen in Raman spectra alone; 5B2 + 9E, seen in both Raman and infrared spectra; and 2A2, seen in neither.", "Only a few kinds of bond are examined in naming a mode's motion, so it may also stretch others.", "The lines are at their harmonic, transverse frequencies. Stability away from Γ wasn't calculated. Intensities are areas, averaged over directions and for a mole of the formula as it's written. A relative one has the largest as 100, and is null where symmetry forbids the line. Brackets give the direction of the field that is absorbed. Only the main shares of the kinetic energy are given.", "The values leave out spin–orbit coupling.", "The remaining notes are on the crystal's structure and ground state.", "With spin–orbit coupling a gap in r²SCAN is usually too narrow, so it needn't be nearer the real one than the gap without."], "caution": "The crystal's structure or ground state is in some doubt; see the notes after the results.", "values": {"infrared_active_lines": 14, "strongest_line_cm-1": 223, "its_intensity_km_per_mol": 679, "total_intensity_km_per_mol": 1910, "highest_polar_longitudinal_frequency_cm-1": 265, "lines": [{"frequency_cm-1": 89, "symmetry": "E (⊥ c)", "relative_intensity": 0, "raman_active": true, "kinetic_energy": "Pt 68%, Sb 32%"}, {"frequency_cm-1": 93, "symmetry": "E (⊥ c)", "relative_intensity": 5, "raman_active": true, "kinetic_energy": "Pt 77%, Sb 19%"}, {"frequency_cm-1": 99, "symmetry": "A2", "relative_intensity": null, "raman_active": false, "kinetic_energy": "Pt 78%, Sb 22%"}, {"frequency_cm-1": 101, "symmetry": "B1", "relative_intensity": null, "raman_active": true, "kinetic_energy": "Pt 99%"}, {"frequency_cm-1": 104, "symmetry": "A1", "relative_intensity": null, "raman_active": true, "kinetic_energy": "Pt 53%, Sb 47%"}, {"frequency_cm-1": 116, "symmetry": "E (⊥ c)", "relative_intensity": 3, "raman_active": true, "kinetic_energy": "Sb 80%", "motion": "stretches Pt–Sb"}, {"frequency_cm-1": 135, "symmetry": "B2 (∥ c)", "relative_intensity": 0, "raman_active": true, "kinetic_energy": "Sb 55%, Pt 38%"}, {"frequency_cm-1": 138, "symmetry": "B2 (∥ c)", "relative_intensity": 1, "raman_active": true, "kinetic_energy": "Pt 56%, Sb 27%"}, {"frequency_cm-1": 138, "symmetry": "A1", "relative_intensity": null, "raman_active": true, "kinetic_energy": "Pt 98%"}, {"frequency_cm-1": 145, "symmetry": "E (⊥ c)", "relative_intensity": 5, "raman_active": true, "kinetic_energy": "Sb 65%, Pt 18%", "motion": "stretches Pt–Sb"}, {"frequency_cm-1": 163, "symmetry": "E (⊥ c)", "relative_intensity": 16, "raman_active": true, "kinetic_energy": "Sb 62%, Pt 19%, Ti 16%", "motion": "stretches Pt–Sb"}, {"frequency_cm-1": 167, "symmetry": "A2", "relative_intensity": null, "raman_active": false, "kinetic_energy": "Sb 78%, Pt 22%", "motion": "stretches Pt–Sb"}, {"frequency_cm-1": 168, "symmetry": "B2 (∥ c)", "relative_intensity": 26, "raman_active": true, "kinetic_energy": "Sb 65%, Pt 34%", "motion": "stretches Pt–Sb"}, {"frequency_cm-1": 183, "symmetry": "A1", "relative_intensity": null, "raman_active": true, "kinetic_energy": "Sb 52%, Pt 48%", "motion": "stretches Pt–Sb"}, {"frequency_cm-1": 191, "symmetry": "E (⊥ c)", "relative_intensity": 47, "raman_active": true, "kinetic_energy": "Sb 59%, Pt 28%", "motion": "stretches Pt–Sb"}, {"frequency_cm-1": 215, "symmetry": "B2 (∥ c)", "relative_intensity": 40, "raman_active": true, "kinetic_energy": "Zr 72%, Pt 15%"}, {"frequency_cm-1": 223, "symmetry": "E (⊥ c)", "relative_intensity": 100, "raman_active": true, "kinetic_energy": "Zr 42%, Ti 33%"}, {"frequency_cm-1": 243, "symmetry": "E (⊥ c)", "relative_intensity": 7, "raman_active": true, "kinetic_energy": "Ti 53%, Zr 22%, Sb 19%"}, {"frequency_cm-1": 249, "symmetry": "B1", "relative_intensity": null, "raman_active": true, "kinetic_energy": "Ti 99%"}, {"frequency_cm-1": 251, "symmetry": "B2 (∥ c)", "relative_intensity": 31, "raman_active": true, "kinetic_energy": "Ti 71%, Sb 17%"}, {"frequency_cm-1": 265, "symmetry": "E (⊥ c)", "relative_intensity": 0, "raman_active": true, "kinetic_energy": "Ti 76%, Sb 20%"}]}, "structure": {"cell": {"a": 6.278, "c": 12.281}, "sites": [["Zr", "2a", 0, 0, 0], ["Ti", "4d", 0, 0.5, 0.25], ["Pt", "8i", 0.2372, 0.2372, 0.1345], ["Sb", "4c", 0, 0.5, 0], ["Sb", "4e", 0, 0, 0.266]], "relaxed_in": "r²SCAN", "starting_structure": "a calculated one from the Open Quantum Materials Database"}, "ground_state": {"method": "r²SCAN", "program": "dft", "energy_above_hull_meV_per_atom": 11, "magnetic_order": "none"}, "notes_on_the_results": {"notes": ["The Born charges, as means over directions and each element's atoms, are 2.75 for Zr, 2.37 for Ti, −3.44 for Pt and 1.56 for Sb. A line's dipole needn't follow from the mean Born charges, since their principal values run from 0.93 to 2.03 for Sb.", "The remaining notes are on the crystal's structure and ground state.", "Without spin–orbit coupling, a narrow gap in r²SCAN of a compound of Sb, Te, Hg or Tl can be too wide as well as too narrow."]}, "run_times": {"this_property": ["r²SCAN DFPT Γ-point phonons, permittivity and Born charges with their ground state (11 atoms, 5×5×5 k-mesh, further k-points of its own for the field's response): 55 s on 16 vCPUs (AMD EPYC)."]}}